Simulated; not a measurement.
{"formula": "C13H17FO3S", "space_group": "P2_1", "property": "Bader charges", "method": {"name": "r²SCAN+rVV10, with Bader's analysis of the density", "program": "our DFT code", "known_error": "In our tests on over 100 crystals, our DFT code's and VASP's mean charges of an element differed by 0.01 e in the median, and by about 0.3 e at most, in perchlorates, where our DFT code's match a calculation with all the electrons."}, "notes": ["Sites are numbered by element in the order of the structure's list, and are given only where an element's atoms differ by 0.05 e or more.", "A Bader charge is not an oxidation state: in a salt it's usually smaller, and in an alloy it also counts how the atoms share the space.", "Our own script averages the atoms' charges, and gives any maximum of the density on a bond between two like atoms of a non-metal or metalloid to those atoms.", "The remaining notes are on the crystal's structure and ground state.", "In a crystal of molecules, the gap in r²SCAN+rVV10 was typically 35 to 45% narrower than by G₀W₀ in our tests."], "caution": "The crystal's structure or ground state is in some doubt; see the notes after the results.", "structure": {"cell": {"a": 7.265, "b": 5.579, "c": 15.814, "beta": 102.31}, "sites": [["C", "2a", 0.0917, -0.026, 0.0935], ["C", "2a", 0.1594, 0.0118, 0.1907], ["C", "2a", 0.1716, 0.7083, 0.5574], ["C", "2a", 0.2047, 0.7937, 0.4057], ["C", "2a", 0.1893, 0.7706, 0.6436], ["C", "2a", 0.2521, 0.2545, 0.2088], ["C", "2a", 0.2344, 0.8603, 0.4993], ["C", "2a", 0.255, 0, 0.0474], ["C", "2a", 0.2724, 0.9889, 0.6721], ["C", "2a", 0.3186, 0.0778, 0.5299], ["C", "2a", 0.3384, 0.1428, 0.6161], ["C", "2a", 0.3513, 0.2434, 0.0669], ["C", "2a", 0.4141, 0.2812, 0.1638], ["H", "2a", 0.0187, 0.6054, 0.9316], ["H", "2a", 0.0268, 0.7967, 0.0819], ["H", "2a", 0.0418, 0.9996, 0.2233], ["H", "2a", 0.0541, 0.7939, 0.3759], ["H", "2a", 0.1065, 0.5394, 0.534], ["H", "2a", 0.1501, 0.3993, 0.1898], ["H", "2a", 0.1408, 0.6524, 0.6886], ["H", "2a", 0.2625, 0.8732, 0.2173], ["H", "2a", 0.2074, -0.0211, 0.9775], ["H", "2a", 0.2557, 0.6131, 0.397], ["H", "2a", 0.2737, 0.9202, 0.3703], ["H", "2a", 0.2536, 0.3877, 0.0403], ["H", "2a", 0.3678, 0.1978, 0.4853], ["H", "2a", 0.3578, 0.8579, 0.0697], ["H", "2a", 0.403, 0.3119, 0.6396], ["H", "2a", 0.4741, 0.2587, 0.0376], ["H", "2a", 0.5272, 0.1569, 0.1916], ["O", "2a", 0.1885, 0.9109, 0.8216], ["O", "2a", 0.2773, 0.3247, 0.7875], ["O", "2a", 0.4842, 0.5284, 0.1787], ["S", "2a", 0.2992, 0.0701, 0.7812], ["F", "2a", 0.322, 0.28, 0.2989]], "relaxed_in": "r²SCAN+rVV10", "starting_structure": "a measured one from the Crystallography Open Database"}, "values": {"mean_charges_e": {"C": 0.05, "H": 0.05, "O": -1.33, "S": 3.27, "F": -0.68}, "charges_of_unlike_sites_e": {"C1": 0.02, "C2": 0.02, "C3": -0.03, "C4": -0.03, "C5": -0.01, "C6": 0.51, "C7": -0.01, "C8": 0.01, "C9": -0.2, "C10": -0.03, "C11": -0.01, "C12": 0.02, "C13": 0.39, "H1": 0.01, "H2": 0.01, "H3": 0.05, "H4": 0.03, "H5": 0.06, "H6": 0.07, "H7": 0.11, "H8": 0.02, "H9": 0.03, "H10": 0.05, "H11": 0.05, "H12": 0.01, "H13": 0.06, "H14": 0.01, "H15": 0.08, "H16": 0.03, "H17": 0.1, "O1": -1.38, "O2": -1.38, "O3": -1.23}, "mean_basin_volumes_Å3": {"C": 9.4, "H": 6.7, "O": 16.8, "S": 5.5, "F": 16.4}}, "ground_state": {"method": "r²SCAN+rVV10", "program": "our DFT code", "energy_above_hull_meV_per_atom": 165, "magnetic_order": "none"}, "notes_on_the_results": {"notes": ["The remaining notes are on the crystal's structure and ground state.", "The crystal's relaxation moved far from the starting structure.", "Its volume ends 8% smaller than in the measured structure from which it began. The calculation leaves out thermal and zero-point expansion."]}, "run_times": {"this_property": ["Our DFT code, r²SCAN+rVV10 single point with Bader charges (70 atoms, 72 k-points): 42 s on 16 vCPUs (AMD EPYC)."]}}